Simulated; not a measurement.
{"material": "Fm-3m TaC(100) on Pm-3m TmAu(100)", "family": "joints between two conductors", "design": {"substrate": "TmAu", "film": "TaC", "fit": 1}, "method": "One abrupt interface between two stoichiometric slabs in vacuum, at 0 K, with the film strained to the substrate. Each crystal was relaxed beforehand in r²SCAN+rVV10 in VASP. The learned potential PET-MAD ranked its faces and endings, and with D3 chose the arrangement, and but for a ferromagnet set the film's thinning and inner displacements and each slab's far face, which DFT holds as they are. r²SCAN+rVV10 in our DFT code (PAW, 480 eV, dipole correction) relaxed up to 6 Å on each side of the interface, and the same atoms of each slab alone, for up to three pairs of endings. The values are those of the pair with the highest work of separation less what its two cuts cost in the potential.", "check_against_measurements": {"summary": "The works were compared with published values for 30 pairs. The 6 pairs of solid elements, whose values rest on estimated surface energies, were 0.27 J/m² off (root mean square), but the 24 of a metal on a carbide, nitride or boride, mostly measured as liquid drops and then raised by 28% (the median by which the solid metals' calculated surface energies exceed their liquids' measured surface tensions), were 1.3 J/m² too high on average, and their differences hardly beat predicting none (1.15 against 1.26 J/m²). The work functions of 41 faces, nearly all of elements, were 0.31 eV off, and 0.11 eV too low on average. Works between other compounds, and the distance, are unchecked. About a fifth of the library was added after this comparison: most of its magnets, ordered alloys and semimetals, every crystal of over 24 atoms, and those with Pr, Nd or a noble gas.", "properties": {"work of separation": {"bar": "missed, with an error in a change of 1.18 J/m², against a bar of 0.45 and 1.44 for predicting no change", "least_change_taken_as_resolved": "1.45 J/m²"}, "contact potential": {"bar": "missed, with an error in a change of 0.41 eV, against a bar of 0.30 and 0.82 for predicting no change", "least_change_taken_as_resolved": "0.45 eV"}}}, "warnings": ["The 4f electrons of Tm are held in the core, as for a trivalent atom.", "Nothing tests whether the two crystals would react, or whether this interface could be grown. Other faces, endings or oxygen contents can give very different values."], "caution": "Some of these results are doubtful; see the notes after them.", "substrate": {"formula": "TmAu", "space_group": "Pm-3m", "lattice_lengths_A": [3.51, 3.51, 3.51], "face": "(100)", "cells_in_the_ending": 1, "outer_planes_before_relaxing": "Tm, Au at 1.8 Å", "bare_work_function_eV": 3.64}, "film": {"formula": "TaC", "space_group": "Fm-3m", "lattice_lengths_A": [4.455, 4.455, 4.455], "face": "(100)", "cells_in_the_ending": 1, "outer_planes_before_relaxing": "TaC, TaC at 2.2 Å", "bare_work_function_eV": 3.57}, "fit": "5 cells of TaC(100) on 4 of TmAu(100), with [031] along [010], in 49.3 Å² and 92 atoms; the film is strained by −0.4% and −0.4% in the plane and +0.3% along its normal", "values": {"work_of_separation_J_per_m2": 2.81, "shortest_distance_across_A": 2.46, "contact_potential_eV": -0.07}, "standard_errors": {}, "definitions": {"work_of_separation_J_per_m2": "The energy to part the interface into two relaxed slabs, with the film still strained.", "shortest_distance_across_A": "The shortest distance between an atom of the substrate and one of the film.", "contact_potential_eV": "The film's work function less the substrate's, on the bare faces that join."}, "search": ["the learned potential PET-MAD, with D3's dispersion, relaxed 32 placings of 2 pairs of endings, and has a work of separation of 2.87 J/m² for this one", "TmAu ends, before relaxing and in one cell of its face, in Tm, Au at 1.8 Å", "TaC ends, before relaxing and in one cell of its face, in TaC, TaC at 2.2 Å", "the potential has no spin, and was given Y in place of Tm"], "other_endings": ["in the same DFT with TmAu ending in Au, Tm at 1.8 Å, which ranks 1.05 J/m² behind: contact potential −0.95 eV and work of separation 1.75 J/m²"], "bonding": "shortest distance across 2.46 Å (C–Tm, the film's atom first); contacts within 1.17 times their covalent radii and 0.7 Å of both atoms' shortest: C–Tm 8.1 per nm² at 2.46 Å, Ta–Tm 8.1 per nm² at 3.13–3.14 Å", "structure": {"cell_A": [[7.019, 0.0, 0.0], [0.0, 7.019, 0.0], [0.0, 0.0, 40.32]], "symbols": "Au Tm Au Tm Au Tm Au Tm Au Tm Au Tm Au Tm Au Tm Au Tm Au Tm Au Tm Au Tm Au Tm Au Tm Au Tm Au Tm Ta C Ta C Ta C Ta C Ta C Ta C Ta C Ta C Ta C Ta C Ta C Ta C Ta C Ta C Ta C Ta C Ta C Ta C Ta C Ta C Ta C Ta C Ta C Ta C Ta C Ta C Ta C Ta C Ta C Ta C", "substrate_atoms": 32, "positions_from_the_learned_potential_A": [[1.75, 1.76, 7.02], [7.01, 7.02, 8.63], [1.75, 1.76, 10.48], [0.0, 0.0, 12.28], [1.75, 1.75, 14.03], [7.01, 0.0, 15.89], [1.76, 1.75, 17.38], [0.45, 0.47, 19.62], [1.75, 5.27, 7.02], [7.01, 3.51, 8.63], [1.75, 5.27, 10.48], [0.0, 3.51, 12.28], [1.75, 5.26, 14.03], [0.0, 3.49, 15.9], [1.74, 5.26, 17.77], [6.53, 3.96, 19.62], [5.26, 1.76, 7.02], [3.5, 7.02, 8.63], [5.26, 1.76, 10.48], [3.51, 0.0, 12.28], [5.26, 1.75, 14.03], [3.51, 0.01, 15.89], [5.26, 1.75, 17.99], [3.98, 6.56, 19.62], [5.26, 5.27, 7.02], [3.5, 3.51, 8.63], [5.26, 5.27, 10.48], [3.51, 3.51, 12.28], [5.26, 5.26, 14.03], [3.53, 3.51, 15.9], [5.28, 5.27, 17.38], [3.04, 3.02, 19.62], [1.75, 5.25, 33.08], [3.86, 4.55, 33.3], [2.45, 0.33, 30.94], [1.75, 5.25, 31.02], [1.75, 5.25, 28.77], [6.66, 5.95, 28.77], [2.45, 0.33, 26.55], [1.74, 5.25, 26.54], [1.74, 5.25, 24.34], [2.44, 0.34, 24.33], [2.43, 0.35, 22.23], [1.75, 5.25, 21.81], [3.15, 2.44, 33.08], [5.26, 1.74, 33.3], [3.85, 4.54, 30.94], [3.15, 2.44, 31.02], [3.15, 2.44, 28.77], [1.04, 3.14, 28.77], [3.85, 4.55, 26.55], [3.15, 2.44, 26.54], [3.15, 2.46, 24.29], [3.86, 4.55, 24.33], [3.87, 4.57, 22.23], [3.16, 2.45, 22.03], [5.96, 3.85, 33.08], [1.05, 3.14, 33.3], [6.66, 5.95, 30.94], [5.96, 3.84, 31.02], [5.96, 3.84, 28.77], [3.85, 4.54, 28.77], [6.66, 5.95, 26.56], [5.96, 3.84, 26.54], [5.97, 3.84, 24.29], [6.65, 5.95, 24.33], [6.64, 5.93, 22.23], [5.97, 3.84, 22.03], [0.35, 1.04, 33.08], [2.45, 0.34, 33.3], [1.04, 3.14, 30.94], [0.34, 1.04, 31.02], [0.34, 1.03, 28.77], [5.26, 1.74, 28.77], [1.05, 3.14, 26.55], [0.34, 1.04, 26.54], [0.33, 1.02, 24.29], [1.04, 3.13, 24.33], [1.06, 3.12, 22.23], [0.34, 1.03, 22.03], [4.56, 6.65, 33.08], [6.66, 5.95, 33.3], [5.26, 1.74, 30.94], [4.55, 6.65, 31.02], [4.55, 6.65, 28.77], [2.45, 0.33, 28.77], [5.26, 1.74, 26.55], [4.55, 6.65, 26.54], [4.53, 6.66, 24.29], [5.25, 1.74, 24.28], [5.26, 1.74, 22.16], [4.54, 6.66, 22.02]], "relaxed_positions_A": [[1.75, 1.76, 7.02], [7.01, 7.02, 8.63], [1.75, 1.76, 10.48], [0.0, 0.0, 12.28], [1.75, 1.75, 14.03], [7.01, -0.01, 15.75], [1.75, 1.75, 17.14], [0.43, 0.48, 19.32], [1.75, 5.27, 7.02], [7.01, 3.51, 8.63], [1.75, 5.27, 10.48], [0.0, 3.51, 12.28], [1.75, 5.26, 14.03], [0.01, 3.5, 15.76], [1.74, 5.26, 17.61], [6.51, 3.94, 19.33], [5.26, 1.76, 7.02], [3.5, 7.02, 8.63], [5.26, 1.76, 10.48], [3.51, 0.0, 12.28], [5.26, 1.75, 14.03], [3.5, 0.01, 15.76], [5.25, 1.74, 17.84], [3.99, 6.56, 19.33], [5.26, 5.27, 7.02], [3.5, 3.51, 8.63], [5.26, 5.27, 10.48], [3.51, 3.51, 12.28], [5.26, 5.26, 14.03], [3.52, 3.52, 15.77], [5.27, 5.27, 17.14], [3.05, 3.01, 19.33], [1.75, 5.26, 32.79], [3.85, 4.55, 33.02], [2.45, 0.34, 30.65], [1.74, 5.25, 30.73], [1.74, 5.25, 28.48], [6.66, 5.95, 28.48], [2.44, 0.34, 26.25], [1.74, 5.25, 26.26], [1.74, 5.25, 24.05], [2.44, 0.35, 24.04], [2.43, 0.34, 21.93], [1.74, 5.25, 21.62], [3.15, 2.45, 32.79], [5.26, 1.74, 33.02], [3.85, 4.55, 30.65], [3.15, 2.45, 30.73], [3.15, 2.44, 28.48], [1.04, 3.15, 28.48], [3.85, 4.55, 26.25], [3.15, 2.44, 26.26], [3.15, 2.46, 24.03], [3.86, 4.55, 24.04], [3.86, 4.56, 21.93], [3.15, 2.46, 21.72], [5.96, 3.85, 32.79], [1.05, 3.15, 33.02], [6.66, 5.95, 30.65], [5.95, 3.85, 30.73], [5.96, 3.85, 28.48], [3.85, 4.55, 28.48], [6.66, 5.95, 26.25], [5.96, 3.85, 26.26], [5.97, 3.84, 24.03], [6.65, 5.95, 24.04], [6.65, 5.94, 21.93], [5.97, 3.84, 21.72], [0.34, 1.05, 32.79], [2.45, 0.34, 33.02], [1.04, 3.15, 30.65], [0.34, 1.04, 30.73], [0.34, 1.04, 28.48], [5.25, 1.74, 28.48], [1.05, 3.15, 26.25], [0.34, 1.04, 26.26], [0.34, 1.03, 24.03], [1.04, 3.14, 24.04], [1.05, 3.14, 21.93], [0.33, 1.02, 21.72], [4.56, 6.66, 32.79], [6.66, 5.96, 33.02], [5.25, 1.74, 30.65], [4.55, 6.66, 30.73], [4.55, 6.66, 28.48], [2.45, 0.34, 28.48], [5.25, 1.74, 26.24], [4.55, 6.66, 26.26], [4.54, 6.66, 24.03], [5.25, 1.74, 24.0], [5.25, 1.74, 21.88], [4.54, 6.66, 21.72]], "largest_force_eV_per_A": 0.049}, "notes_on_the_results": {"known_limit": "Where our DFT code holds a lanthanide's 4f shell in the core, it uses pslibrary's PAW files with an added f projector. That projector was set by agreement with VASP, so a repeat in VASP isn't wholly independent. Where a line on other endings gives only their values, their warnings weren't printed. Such an ending may have a field, charge in its bands, next to no gap or rearranged atoms, as about half of those in a test of junctions did. "}, "run_times": ["structure search with the learned potential PET-MAD and D3 (92 atoms): 92 s on 16 vCPUs (AMD EPYC).", "r²SCAN+rVV10 relaxation of a slab in our DFT code, 3 runs (60 to 92 atoms): 33 to 832 s each on 16 vCPUs (AMD EPYC, Intel Xeon).", "r²SCAN+rVV10 single point of a slab in our DFT code, 5 runs (32 to 92 atoms): 22 to 401 s each on 16 vCPUs (AMD EPYC).", "r²SCAN+rVV10 relaxation of a slab in our DFT code, 2 runs (32 atoms): 69 to 100 s each on 16 vCPUs (AMD EPYC)."]}